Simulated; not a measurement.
{"formula": "Ba2ZrTaS6", "space_group": "P2_1/c", "property": "electric field gradients and quadrupole couplings", "method": {"name": "r²SCAN", "program": "dft", "known_error": "In our tests on 74 crystals, 83 quadrupole couplings of various elements lay typically 10% from the measured ones, and within 25% four times in five, though small ones can be far off."}, "notes": ["The gradients are for atoms at rest. Vzz is the tensor's principal value of largest size. A coupling is the size of eQVzz/h, for the isotope's tabulated quadrupole moment Q (Stone, IAEA, INDC(NDS)-0833, 2021). A site's number counts its element's sites in the structure's order.", "Spin–orbit coupling is left out, which can move the gradients at and beside Ta. In our tests it moved some heavy elements' by next to nothing, and Bi's in Bi₂Se₃ by over half."], "caution": "Some of these results are doubtful; see the notes after them.", "structure": {"cell": {"a": 6.974, "b": 6.978, "c": 12.076, "beta": 125.22}, "sites": [["Ba", "4e", 0.2558, 0.0298, 0.7501], ["Zr", "2a", 0, 0, 0], ["Ta", "2d", 0.5, 0, 0.5], ["S", "4e", 0.2081, 0.0009, 0.2549], ["S", "4e", 0.252, 0.7176, 0.0245], ["S", "4e", 0.3069, 0.2269, 0.0241]], "relaxed_in": "r²SCAN", "starting_structure": "a calculated one from the Open Quantum Materials Database"}, "values": {"sites": {"Ba": {"Vzz_1e21_V_per_m2": 3.43, "asymmetry": 0.77, "isotope": "137Ba", "quadrupole_coupling_size_MHz": 19.6, "highest_NQR_line_MHz": 10.7}, "Zr": {"Vzz_1e21_V_per_m2": null}, "Ta": {"Vzz_1e21_V_per_m2": null}, "S1": {"Vzz_1e21_V_per_m2": 2.19, "asymmetry": 0.38, "Vzz_axis": "along its bonds to Ta and Zr", "isotope": "33S", "quadrupole_coupling_size_MHz": 3.68, "highest_NQR_line_MHz": 1.88}, "S2": {"Vzz_1e21_V_per_m2": 2.36, "asymmetry": 0.57, "Vzz_axis": "towards a neighbouring Ta", "isotope": "33S", "quadrupole_coupling_size_MHz": 3.97, "highest_NQR_line_MHz": 2.09}, "S3": {"Vzz_1e21_V_per_m2": 2.42, "asymmetry": 0.59, "Vzz_axis": "towards a neighbouring Ta", "isotope": "33S", "quadrupole_coupling_size_MHz": 4.07, "highest_NQR_line_MHz": 2.15}}}, "ground_state": {"method": "r²SCAN", "program": "dft", "energy_above_hull_meV_per_atom": 38, "magnetic_order": "none"}, "notes_on_the_results": {"notes": ["In 10²¹ V/m², Vzz comes out as −0.38 (asymmetry 0.34) at Zr and −1.45 (asymmetry 0.24) at Ta. That isn't given as a value, since it changes much with the k-points.", "By Löwdin's projections, S1's p orbital along the axis of Vzz holds 1.52 electrons, and the two across it 1.60 each on average; S2's p orbital along the axis of Vzz holds 1.52 electrons, and the two across it 1.60 each on average; S3's p orbital along the axis of Vzz holds 1.52 electrons, and the two across it 1.60 each on average. These counts move charge from anions to cations, so they compare only between sites with like neighbours, and to about 0.03 electron. In our tests an imbalance of under 0.2 electron followed the gradient poorly.", "At Ba, a coarser mesh of k-points may change the gradient by up to a quarter, or by 0.04 × 10²¹ V/m² where it is small."]}, "run_times": {"this_property": ["r²SCAN single point with electric field gradients, 2 runs (20 atoms): 16 s (200 k-points) and 26 s (392 k-points) on 16 vCPUs (AMD EPYC).", "r²SCAN single point (20 atoms, 200 k-points): 23 s on 16 vCPUs (AMD EPYC).", "Together these used 17 vCPU-minutes."]}}